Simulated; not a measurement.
{"formula": "Sc3Ni2In4", "space_group": "P-6", "property": "relaxed structure and formation energy", "method": {"name": "r²SCAN", "program": "dft", "known_error": "On alloys and other crystals with few anions or none in our tests, it missed measured formation enthalpies by 0.05 eV per atom and volumes by 1.5% on average. Its competing phases and elements may have used any of our builds. Put on one zero, their energies agreed within 0.13 meV per atom in nine of ten, but about one magnetic run in fifty ended in another state."}, "notes": ["A learned potential took the relaxation's first steps, and DFT finished it. No distortion of lower symmetry was looked for, except any that an order of spins or orbitals brings, so the crystal may be unstable against one.", "The hull is built from a list of measured and predicted phases of these elements, in the same method. Most of those were relaxed by a learned potential and then loosely by DFT, which in a few left the potential's cell as it was.", "In our tests the cohesive energies of 22 transition metals missed by 0.4 eV per atom on average, and a compound carries its elements' errors in proportion.", "The states at the Fermi level are averaged over about 0.1 eV.", "A label such as Ni1 counts that element's sites, in the structure's order.", "The formation energy is relative to hcp Sc (ferromagnetic in r²SCAN, unlike the real metal; the moments lower that metal by about 40 meV per Sc atom), ferromagnetic fcc Ni and tetragonal In.", "Our list of phases has no other structure of this formula, so none was compared."], "values": {"formation_energy_eV_per_atom": -0.542, "energy_above_hull_meV_per_atom": 0, "cohesive_energy_eV_per_atom": 3.98, "band_gap_eV": 0.0, "states_at_fermi_level_per_eV_per_atom": 0.26, "unenhanced_sommerfeld_coefficient_mJ_per_K2_per_mol_of_atoms": 0.62, "density_g_per_cm3": 6.84, "volume_Å3_per_atom": 19.19, "magnetic_order": "none", "dimensions_of_bonding": 3, "is_polar": false, "nearest_neighbours_Å": {"Ni–In": 2.61, "Sc–Ni": 2.7, "In–In": 2.86}, "neighbours": {"Sc": "3 Ni (2 at 2.70 and 1 at 3.03 Å), 8 In at 3.03 to 3.33 Å and 4 Sc (2 at 3.50 and 2 at 3.57 Å)", "Ni1": "6 In at 2.61 Å and 3 Sc at 3.03 Å", "Ni2": "6 Sc at 2.70 Å and 3 In at 2.84 Å", "In1": "5 In (3 at 2.86 and 2 at 3.50 Å) and 6 Sc at 3.10 Å", "In2": "3 Ni (2 at 2.61 and 1 at 2.84 Å), 1 In at 2.86 Å and 6 Sc (2 at 3.03, 2 at 3.14 and 2 at 3.33 Å)"}, "shortest_distances_of_other_pairs_Å": {"Ni–Ni": 3.5}, "lowest_mixture_of_other_formulas": [{"formula": "Sc4Ni2In5", "space_group": "P2/m", "share_of_atoms": 0.611, "formation_energy_eV_per_atom": -0.535, "structure_is_from": "OQMD"}, {"formula": "ScNiIn2", "space_group": "Cmcm", "share_of_atoms": 0.222, "formation_energy_eV_per_atom": -0.446, "structure_is_by_analogy": true}, {"formula": "ScNiIn", "space_group": "Pmma", "share_of_atoms": 0.167, "formation_energy_eV_per_atom": -0.528, "structure_is_from": "Alexandria"}], "energy_above_that_mixture_meV_per_atom": -28}, "structure": {"cell": {"a": 7.549, "c": 3.499}, "sites": [["Sc", "3j", 0.0405, 0.4195, 0], ["Ni", "1a", 0, 0, 0], ["Ni", "1d", "1/3", "2/3", 0.5], ["In", "1f", "2/3", "1/3", 0.5], ["In", "3k", 0.0024, 0.7444, 0.5]], "relaxed_in": "r²SCAN", "before_relaxation": {"source": "a calculated one, made by putting other elements into a structure from the Materials Project or the Crystallography Open Database and relaxing it with the learned potential PET-OMat", "space_group": "P-6", "cell": {"a": 7.634, "c": 3.479}, "sites": [["Sc", "3j", 0.0404, 0.4179, 0], ["Ni", "1a", 0, 0, 0], ["Ni", "1d", "1/3", "2/3", 0.5], ["In", "1f", "2/3", "1/3", 0.5], ["In", "3k", 0.0015, 0.7414, 0.5]]}}, "notes_on_the_results": {"notes": ["The relaxed crystal is itself among the listed phases, one from our own calculations.", "No lower state came from starting with parallel or opposed spins."]}, "run_times": {"relaxation_and_ground_state": ["r²SCAN single point, 7 runs (9 atoms): from 12 s (63 k-points, spin-polarised) to 22 s (250 k-points, spin-polarised, light settings) on 4 vCPUs (AMD EPYC), summing to 2.0 min.", "r²SCAN single point, 3 runs (18 atoms, spin-polarised, light settings): from 15 s (5×5×5 k-mesh) to 45 s (180 k-points) on 16 vCPUs (AMD EPYC), summing to 98 s.", "r²SCAN relaxation (9 atoms, 275 k-points, 5 steps): 10 s on 16 vCPUs (AMD EPYC).", "r²SCAN single point with band energies (9 atoms, 297 k-points, bands at 166 k-points): 17 s on 16 vCPUs (Intel Xeon).", "Together these used 41 vCPU-minutes."]}}